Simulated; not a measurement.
{"formula": "Ca2Zn3Ge", "space_group": "Fmmm", "property": "orbital make-up of the electronic states", "method": {"name": "r²SCAN, with Löwdin's projections of the states", "program": "our DFT code", "known_error": "In our tests on 61 crystals, our DFT code and VASP agreed within 0.05 eV on a centre and 1 point on a share nine times in ten, but another choice of orbitals often changes a share by 10 to 60% of itself, and typically moves a centre by 0.1 eV, or by 0.3 for an early metal's d and 0.7 for a metal's p."}, "notes": ["Our DFT code projects the states on free atoms' orbitals, made orthogonal by Löwdin's method, and our own script averages over energy, so counts and shares are approximate.", "A shell's centre is the mean energy of the middle 80% of its filled states, over all its element's atoms, and its marks are the means around their 10% and 90% points. Its count includes its share of the bonds, so a formally empty shell has one too.", "In our tests against measurement (in arXiv:1505.05245 and arXiv:2007.11150), r²SCAN put the d states of Zn and Cd 1.6 to 3.2 eV too high.", "Energies are from the Fermi level, and states are counted down to −17 eV. A shell may have gaps between its marks, so its centre is a mean and needn't be a level. Weight in a distant band can pull a mark far out, and the centre too.", "Densities of states are of both spins, and are converged to about 5%, except beside narrow peaks and in dips. Those at the Fermi level are averaged over about 0.1 eV, so beside a steep edge they take in its tail.", "The empty d shell of Ca is projected on for the shares, and not for the counts.", "The d shell of Ca is wide enough to take in part of the neighbours' states, so its weight at the Fermi level can be too high."], "caution": "Some of these results are doubtful; see the notes after them.", "structure": {"cell": {"a": 7.388, "b": 8.883, "c": 15.312}, "sites": [["Ca", "8f", 0.25, 0.25, 0.25], ["Ca", "8g", 0.2454, 0, 0], ["Zn", "8i", 0, 0, 0.1669], ["Zn", "16m", 0, 0.2487, 0.4172], ["Ge", "8i", 0, 0, 0.3353]], "relaxed_in": "r²SCAN", "starting_structure": "a calculated one from the Alexandria database"}, "values": {"filled_shells": {"Zn 3d": {"electrons_per_atom": 10.0, "centre_eV": -7.35, "lower_mark_eV": -7.7, "upper_mark_eV": -7.0}, "Ge 4s": {"electrons_per_atom": 1.8, "centre_eV": -8.37, "lower_mark_eV": -9.5, "upper_mark_eV": -3.7}, "Ge 4p": {"electrons_per_atom": 4.2, "centre_eV": -2.2, "lower_mark_eV": -5.2, "upper_mark_eV": -0.7}}, "states_at_the_fermi_level_per_eV_per_atom": 0.44, "mean_states_per_eV_per_atom_in_ranges_from_the_fermi_level": {"−1.5 to 0 eV": 0.44, "−0.3 to 0 eV": 0.46, "0 to 0.3 eV": 0.35, "0 to 1.5 eV": 0.37}, "shares_at_the_fermi_level_percent": {"Ca 3d": 39, "Ge 4p": 15, "Zn 3d": 1, "Ge 4s": 1, "the rest": 44}, "states_at_the_fermi_level_per_eV_per_atom_of_its_element": {"Ca 3d": 0.52, "Zn 3d": 0.007, "Ge 4s": 0.013, "Ge 4p": 0.4}}, "ground_state": {"method": "r²SCAN", "program": "our DFT code", "energy_above_hull_meV_per_atom": 32, "magnetic_order": "none"}, "notes_on_the_results": {"notes": ["Within 1.5 eV of the Fermi level the density of states, per eV and atom and averaged over about 0.1 eV, is highest (0.69) at the lower end of that range. Within 1.5 eV of the Fermi level it is lowest (0.23) at +0.40 eV.", "The rest of the states lies in shells that aren't named, such as most elements' outer s, or in no orbital, as between the atoms. At the Fermi level it is so large that the named shells are a poor description. Most metals' empty p shells aren't projected on, so their neighbours' counts and shares take in part of that weight.", "The remaining notes are on the crystal's structure and ground state.", "Another structure of this formula, one from OQMD in space group Pmc2_1, lies 17 meV per atom below the crystal."]}, "run_times": {"this_property": ["Our DFT code, r²SCAN single point with density of states, 2 runs (12 atoms, 7×7×7 k-mesh, 13×13×13 k-mesh for the density of states): 37 to 82 s each on 16 vCPUs.", "Of these, the runs added for the analysis of the shells (methods run: r²SCAN) used 22 vCPU-minutes.", "Of these, the runs added for the analysis of the Fermi level (methods run: r²SCAN) used 9.9 vCPU-minutes.", "A calculation may also rest on runs that weren't added for it."]}}